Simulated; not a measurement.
{"what": "Modifying a surface, as before an etch: added I, on bare Si(111), with adatoms and rest atoms (2×2)", "coverage": "18 I atoms in the cell, which is 11.7 per nm², or 3/2 for each (1×1) cell of the unreconstructed face", "series": "The coverage changes, through 2, 4, 6, 8, 12, 16 and 18 in the cell.", "method": "Plane-wave PAW DFT in our DFT code, with a smooth cutoff centred on 570 eV, a Γ-centred 3×3 mesh, a dipole correction, and Gaussian smearing of 0.02 eV, extrapolated to zero. Slabs and gases were relaxed in r²SCAN+rVV10. RPBE, rev-vdW-DF2 and HSE06 are single points on the r²SCAN+rVV10 structures and lattice, and of those only rev-vdW-DF2 has dispersion. The cell keeps the untreated lattice, so a modified layer can be strained. Energies have no zero-point, thermal or spin–orbit terms, and none is a barrier. Each slab's energy had a search for lower electronic states, spin-polarised ones included (a lighter one in HSE06). Each gas is the lowest of a few shapes, in each functional's own lowest spin, which needn't be the measured ground state.", "starting_surface": "H₁₂Si₇₅, over 153.5 Å². The slab was cut from the bulk crystal, with 3 bilayers, adatoms on T4 sites and an H-capped back. The lowest bilayer and its H are held. The (2×2) pattern is a model of the real face's larger 7×7 reconstruction.", "search": "Basin hopping with short anneals, on the learned potentials PET-MAD-XS and PET-MAD-S (1.6), which have no spin, tried 16,557 structures, with the added atoms on the surface, in its bonds and beneath it. From the lowest, 200 more were tried on another learned potential. In at least one round the lowest there didn't count, as part of its layer had come off or stood too high. The lowest structures at a neighbouring coverage (after a further search) and with other added elements were also tried here, first on a learned potential. The surface's own atoms could move, but none was added or lost. A structure didn't count if a molecule had come off, if two like added atoms had bonded, if one lay among the held atoms, or if it stood over 6 Å above the starting top. DFT calculated 21 of them and relaxed 6, with PET-MAD-S choosing the optimiser's steps. The lowest in this cell needn't be the real surface's form, nor one that it can reach.", "known_errors": "This kind's check against measurements passed for structures, and missed for energies and levels. In r²SCAN+rVV10, 25 bond lengths of adatoms on metals, Si and Ge were off by a mean 1.3% (0.03 Å), and the commonest site was right in all 30 layers, though for I on Ni(100) the lowest structure was a rebuilt one, and not the measured overlayer. It overbound H, O, Cl and I on metals by a mean 12% of the bond to the free atom (0.41 eV in 14 cases, against a mark of 8%), and by 28% in the four with a halogen. On those 14, rev-vdW-DF2 erred by 12% and RPBE by 5%. They take the lowest calculated coverage, which can be below the measured one. In r²SCAN+rVV10, eight changes of a work function, ionisation energy or electron affinity were off by a mean 38% (0.51 eV, against a mark of 25%), and 11 of 12 measured signs were right. The largest error was 87% (2.6 eV), for O on diamond, where the search found a rebuilt layer that the real surface needn't have. No binding energy was checked on a semiconductor. Against nine measured enthalpies of reactions among main-group gases, the bare electronic energies were off by a mean 2% (0.16 eV) in r²SCAN+rVV10, 8% in RPBE, 5% in rev-vdW-DF2 and 2% in HSE06. Against four of tungsten's fluorides, which also lack spin–orbit coupling, r²SCAN+rVV10 overbound by a mean 7% (0.9 eV). Removal energies haven't been checked against measurements, and aren't etch rates. They can jump by several eV between coverages, with how well the hole heals. Of about 1,600 whose remaining atoms another calculation also reached, a fifth were over 10% lower with the rest in its lowest known form. RPBE's removal energies can be far below the others'. In one test each on Si, TiN and HfO₂, relaxing the slabs in RPBE at its own volume raised them by 1, 5 and 19% (up to 0.65 eV), which closed under a fifth of that difference. A second search, twice as hard and from another seed, ended over 0.05 eV a cell above or below the first in 3 of 78 plain overlayers, and in 33 of 76 rebuilt layers. Those 33 differed by a median 3% of the mean reaction energy (0.04 eV), and four by over 10%. On the same structures and one k-point, VASP differed from our DFT code by a mean 0.7% in both 173 reaction energies (0.01 eV) and 100 removal energies (0.03 eV). Lower structures can still have been missed. A rebuilt layer's shift of levels depends on the structure that its search ended in, which all the methods share. In 76 such layers a second search moved it by a mean 22% (0.24 eV) in r²SCAN+rVV10, and by up to 2 eV, with a change of sign. It moved 78 plain overlayers' shifts by a mean 4%, and seven of those by 0.05 to 0.5 eV.", "lowest_structure_in_r²SCAN+rVV10": "Back bonds broken in the cell: 15. Added atoms that lie beneath a neighbour: 3. Atoms other than H, N, O, S and halogens that lie over 1.2 Å from the starting places that they best match: 9 Si (up to 3.9 Å; 3 lifted by over 1.5 Å, and at most 3.8). With so many moved, another matching of the atoms could give far fewer broken and new bonds. New bonds among the surface's own atoms: 3 Si–Si.", "reaction_energies_eV (negative is downhill)": [{"reaction": "1/2 I₂(g) → I(surface)", "mean_from_the_starting_surface": {"r²SCAN+rVV10": -1.16, "RPBE": -0.7, "rev-vdW-DF2": -1.08, "HSE06": -0.9}, "methods_on_its_sign": "they agree", "mean_from_16_to_18_in_the_cell": {"r²SCAN+rVV10": 0.26, "RPBE": -0.11, "rev-vdW-DF2": 0.15, "HSE06": 0.59}}, {"reaction": "I(g) → I(surface)", "mean_from_the_starting_surface": {"r²SCAN+rVV10": -2.2, "RPBE": -1.69, "rev-vdW-DF2": -2.19, "HSE06": -1.94}, "methods_on_its_sign": "they agree"}, {"reaction": "HI(g) → I(surface) + 1/2 H₂(g)", "mean_from_the_starting_surface": {"r²SCAN+rVV10": -1.11, "RPBE": -0.66, "rev-vdW-DF2": -1.07, "HSE06": -0.83}, "methods_on_its_sign": "they agree"}], "taking_off_an_atom": {"about": "The energy to take one atom of the surface into the gas, alone or with ligands from within 5 Å. PET-MAD-S ranked up to 12 unlike atoms that have enough within that reach, mostly with only their own and the nearest others, and DFT relaxed what the easiest of those left behind. That had no further search, so each value is an upper bound on its reaction's energy in this cell. A lone atom was taken from a modified site. Bonds and moves are net changes, since a like atom can drop into the hole. Only these products were tried.", "from_this_surface": [{"leaves_as": "SiI₃(g)", "its_unpaired_electrons_in_r²SCAN+rVV10": 1, "energy_eV": {"r²SCAN+rVV10": 1.15, "RPBE": -0.16, "rev-vdW-DF2": 1.33, "HSE06": 0.21}, "methods_on_the_sign": "they disagree, though the two with dispersion agree", "bonds_cut": {"Si–I": 1}, "net_bonds_gained_by_the_rest": {"Si–I": -1}, "its_ligands": "It had 3 of its 3 ligands already.", "atoms_tried": 1, "largest_move_of_the_rest_Å": 0.37}, {"leaves_as": "SiI₄(g)", "its_unpaired_electrons_in_r²SCAN+rVV10": 0, "energy_eV": {"r²SCAN+rVV10": 1.28, "RPBE": -0.41, "rev-vdW-DF2": 1.51, "HSE06": 0.08}, "methods_on_the_sign": "they disagree, though the two with dispersion agree", "bonds_cut": {"Si–I": 2}, "its_ligands": "It had 4 of its 4 ligands already.", "atoms_tried": 1, "largest_move_of_the_rest_Å": 0.28, "with_the_rest_in_its_lowest_known_form": {"about": "Another calculation reached a lower structure of the remaining atoms, by taking SiI₂ off the surface with added I (16 in the cell). Getting there from this one may take several hops, which weren't calculated.", "energy_eV": {"r²SCAN+rVV10": -1.67, "RPBE": -1.72, "rev-vdW-DF2": -1.29, "HSE06": -2.82}}}], "from_the_starting_surface": [{"leaves_as": "Si(g)", "its_unpaired_electrons_in_r²SCAN+rVV10": 2, "energy_eV": {"r²SCAN+rVV10": 5.23, "RPBE": 4.85, "rev-vdW-DF2": 5.2, "HSE06": 5.11}, "methods_on_the_sign": "they agree", "bonds_cut": {"Si–Si": 4}, "atoms_tried": 5, "largest_move_of_the_rest_Å": 0.53}], "gave_no_value": ["SiI₂"]}, "the_modified_layer": {"about": "All in r²SCAN+rVV10, as means over each group. For the surface's own atoms, two numbers are the values before and after the modification. Bonds are judged by distance. A back bond joins two of the starting surface's atoms, other than H and terminal groups, and counts as broken once it's 25% longer or another atom has gone into it. ICOHP (more negative for a stronger covalent bond, and not a bond energy) and the bond order ICOBI come from our DFT code's own, still provisional projection, and compare only between bonds of the same elements. Bader's charges are left out where their basins are in doubt. Löwdin's depend on the projection, and show only trends.", "added_atoms": [{"atoms": "15 I, bonded to 1 Si", "height_over_those_Å": 1.5, "Bader_charge_e": -0.47, "Löwdin_charge_e": -0.06, "I–Si": {"length_Å": 2.484, "ICOHP_eV": -5.11, "ICOBI": 0.91}}, {"atoms": "3 I, bonded to 3 Si, with at least one of those over 0.6 Å above it", "height_over_those_Å": 0.62, "Bader_charge_e": -0.21, "Löwdin_charge_e": 0.28, "I–Si": {"length_Å": 2.83, "range_Å": [2.65, 2.94], "ICOHP_eV": -2.37, "ICOBI": 0.49}}], "lowest_and_highest_added_atom_over_the_starting_top_Å": [1.18, 4.74], "mean_distance_to_the_nearest_like_added_atom_Å": {"I": 3.9}, "the_surface's_atoms": [{"atoms": "12 Si, bonded to 1 I of the added atoms", "rise_Å": 0.33, "Bader_charge_e": [0.03, 0.28], "change_of_Löwdin_charge_e": 0.11, "back_bonds_an_atom": {"before": 3.8, "kept": 3.0, "broken": 0.8}, "kept_back_bonds": {"to": "Si", "length_Å": [2.384, 2.39], "ICOHP_eV": [-5.23, -5.34], "ICOBI": [0.909, 0.899]}}, {"atoms": "3 lifted Si, bonded to 4 I of the added atoms", "rise_Å": 3.76, "Bader_charge_e": [0.13, 1.25], "change_of_Löwdin_charge_e": 0.07, "back_bonds_an_atom": {"before": 4.0, "kept": 0.0, "broken": 4.0}}], "broken_back_bonds_in_the_cell": 15}, "levels_eV": {"about": "The edges are the highest filled and lowest empty levels on the mesh, from the vacuum over the top face. The whole slab's are often states of its untreated back, so the upper half's take only levels with a third or more of their weight above about the starting slab's middle, and can jump by 1 eV or more as a level crosses that share. They are a thin slab's, which may be surface states, and aren't the bulk's ionisation energy or electron affinity.", "edges": {"r²SCAN+rVV10": {"before": {"whole_slab": [-5.07, -4.35], "upper_half": [-5.07, -4.35]}, "after": {"whole_slab": [-5.82, -5.04], "upper_half": [-5.82, -5.04]}}, "HSE06": {"before": {"whole_slab": [-5.21, -4.15], "upper_half": [-5.21, -4.15]}, "after": {"whole_slab": [-5.98, -4.98], "upper_half": [-5.98, -4.98]}}}, "rise_of_the_vacuum_level_over_the_held_atoms'_potential": {"r²SCAN+rVV10": 0.91, "RPBE": 0.86, "rev-vdW-DF2": 0.9, "HSE06": 1.08}}, "other_structures": {"others_that_r²SCAN+rVV10_relaxed_to_within_0.01_to_0.2_eV_a_cell": 1, "some_with_other_sites_or_bonds (which needn't be the next lowest)": [{"r²SCAN+rVV10_energy_above_this_one_eV_a_cell": 0.95, "added_atoms": "15 I bonded to 1 Si; 2 I bonded to 2 Si; 1 I bonded to 1 Si, with at least one of those over 0.6 Å above it. Broken bonds of the surface's own: 19. New ones: 9."}]}, "structure": {"about": "Relaxed in r²SCAN+rVV10, in Cartesian Å, and without its 60 deepest atoms.", "cell": [[13.315, 0.0, 0.0], [-6.657, 11.531, 0.0], [0.0, 0.0, 29.0]], "added": ["I 5.20 8.15 16.47", "I -1.45 4.31 16.47", "I 5.20 0.47 16.47", "I -3.97 7.42 16.43", "I 2.69 3.57 16.43", "I 2.69 11.26 16.43", "I -0.03 0.40 16.31", "I 6.63 4.24 16.31", "I -0.03 8.08 16.31", "I 1.29 5.54 13.41", "I 7.95 1.70 13.41", "I -5.37 9.38 13.41", "I 3.68 9.56 12.97", "I 3.68 1.88 12.97", "I -2.98 5.72 12.97", "I -0.99 1.91 12.91", "I -0.99 9.60 12.91", "I 5.66 5.75 12.91"], "others": ["Si 4.84 10.40 15.49", "Si 4.84 2.72 15.49", "Si -1.82 6.56 15.49", "Si 0.83 6.31 11.12", "Si 7.48 2.47 11.12", "Si -5.83 10.16 11.12", "Si 2.09 0.66 10.81", "Si 2.09 8.34 10.81", "Si 8.75 4.50 10.81", "Si 5.05 10.02 10.75", "Si -1.60 6.17 10.75", "Si 5.05 2.33 10.75", "Si -1.30 2.26 10.47", "Si -1.30 9.94 10.47", "Si 5.36 6.10 10.47", "Si 4.19 8.01 9.77", "Si 4.19 0.32 9.77", "Si 10.85 4.16 9.77", "Si -2.56 8.10 9.72", "Si 4.10 4.25 9.72", "Si 10.76 0.41 9.72", "Si 8.37 8.50 9.68", "Si 1.71 4.65 9.68", "Si 8.37 0.81 9.68", "Si 0.91 2.37 9.68", "Si 0.91 10.05 9.68", "Si 7.57 6.21 9.68"]}, "run_times": ["r²SCAN+rVV10 relaxation of the starting surface in our DFT code, with other functionals' single points (87 atoms): 509 s on 16 vCPUs (AMD EPYC).", "r²SCAN+rVV10 relaxations of a gas in our DFT code, with other functionals' single points, 7 runs (1 to 5 atoms): 29 to 745 s each on 8 vCPUs (AMD EPYC, Intel Xeon).", "r²SCAN+rVV10 relaxations with the treatment undone, in our DFT code (87 atoms): 281 s on 16 vCPUs (AMD EPYC 9755).", "r²SCAN+rVV10 relaxations of the surfaces that products leave behind, in our DFT code, with other functionals' single points, 3 runs (86 to 102 atoms): 687 to 11,560 s each on 16 vCPUs (AMD EPYC, Intel Xeon, Intel Xeon 6975P-C).", "HSE06 single points in our DFT code, from r²SCAN+rVV10's states, 2 runs (87 to 105 atoms): 68 to 145 s each on one H100.", "basin hopping on the learned potentials PET-MAD-XS and PET-MAD-S (1.6), 4 runs (105 atoms): 1,794 to 2,746 s each on 16 vCPUs (AMD EPYC).", "random changes to structures, with no calculation: 6 s on 4 vCPUs (AMD EPYC).", "relaxations with a learned potential, and not DFT, 3 runs (105 atoms): 1 to 22 s each on one shared H100.", "r²SCAN+rVV10 relaxations of a coverage's candidates in our DFT code, with other functionals' single points, 3 runs (105 atoms): 407 to 2,967 s each on 16 vCPUs (AMD EPYC, AMD EPYC 9755)."]}